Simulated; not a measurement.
{"formula": "YCu2Al2", "space_group": "I4/mmm", "property": "relaxed structure and formation energy", "method": {"name": "r²SCAN", "program": "dft", "known_error": "On alloys and other crystals with few anions or none in our tests, it missed measured formation enthalpies by 0.05 eV per atom and volumes by 1.5% on average. Its competing phases and elements may have used any of our builds. Put on one zero, their energies agreed within 0.13 meV per atom in nine of ten, but about one magnetic run in fifty ended in another state."}, "notes": ["A learned potential took the relaxation's first steps, and DFT finished it. No distortion of lower symmetry was looked for, except any that an order of spins or orbitals brings, so the crystal may be unstable against one.", "The hull is built from a list of measured and predicted phases of these elements, in the same method. Most of those were relaxed by a learned potential and then loosely by DFT, which in a few left the potential's cell as it was.", "In our tests the cohesive energies of 22 transition metals missed by 0.4 eV per atom on average, and a compound carries its elements' errors in proportion.", "The states at the Fermi level are averaged over about 0.1 eV.", "The formation energy is relative to hcp Y (ferromagnetic in r²SCAN, unlike the real metal; the moments lower that metal by about 40 meV per Y atom), fcc Cu and fcc Al.", "Our list of phases has no other structure of this formula, so none was compared."], "structure": {"cell": {"a": 4.032, "c": 10.496}, "sites": [["Y", "2a", 0, 0, 0], ["Cu", "4e", 0, 0, 0.386], ["Al", "4d", 0, 0.5, 0.25]], "relaxed_in": "r²SCAN", "before_relaxation": {"source": "a calculated one from the Alexandria database", "space_group": "I4/mmm", "cell": {"a": 4.028, "c": 10.726}, "sites": [["Y", "2a", 0, 0, 0], ["Cu", "4e", 0, 0, 0.387], ["Al", "4d", 0, 0.5, 0.25]]}}, "values": {"formation_energy_eV_per_atom": -0.457, "energy_above_hull_meV_per_atom": 24, "cohesive_energy_eV_per_atom": 4.28, "band_gap_eV": 0.0, "states_at_fermi_level_per_eV_per_atom": 0.45, "unenhanced_sommerfeld_coefficient_mJ_per_K2_per_mol_of_atoms": 1.06, "density_g_per_cm3": 5.25, "volume_Å3_per_atom": 17.06, "magnetic_order": "none", "dimensions_of_bonding": 3, "is_polar": false, "nearest_neighbours_Å": {"Cu–Cu": 2.39, "Cu–Al": 2.47, "Y–Cu": 3.09}, "neighbours": {"Y": "8 Cu at 3.09 Å and 8 Al at 3.31 Å", "Cu": "1 Cu at 2.39 Å, 4 Al at 2.47 Å and 4 Y at 3.09 Å", "Al": "4 Cu at 2.47 Å, 4 Al at 2.85 Å and 4 Y at 3.31 Å [distorted cuboctahedron]"}, "lowest_mixture_of_other_formulas": [{"formula": "Y2Cu5Al5", "space_group": "Pmmm", "share_of_atoms": 0.8, "formation_energy_eV_per_atom": -0.481, "structure_is_from": "Alexandria"}, {"formula": "YCuAl", "space_group": "P-62m", "share_of_atoms": 0.2, "formation_energy_eV_per_atom": -0.483, "structure_is_from": "the Materials Project"}], "energy_above_that_mixture_meV_per_atom": 24}, "notes_on_the_results": {"notes": ["The relaxed crystal is itself among the listed phases, one from Alexandria.", "No lower state came from starting with parallel or opposed spins."]}, "run_times": {"relaxation_and_ground_state": ["The learned potential PET-MAD, first guess at the structure, which DFT may not use (5 atoms): 15 s on 4 vCPUs (Intel Xeon).", "r²SCAN single point, 10 runs: from 5 s (5 atoms, 400 k-points, light settings) to 15 s (10 atoms, 200 k-points, spin-polarised, light settings) on 4 vCPUs (AMD EPYC), summing to 81 s.", "r²SCAN single point (10 atoms, 288 k-points, spin-polarised, light settings): 11 s on 16 vCPUs (AMD EPYC).", "r²SCAN relaxation, 2 runs (5 atoms, 5 steps): 12 s (512 k-points) and 15 s (972 k-points) on 4 vCPUs (AMD EPYC).", "r²SCAN single point with band energies (5 atoms, 512 k-points, bands at 210 k-points): 11 s on 4 vCPUs (AMD EPYC).", "Together these used 12 vCPU-minutes."]}}